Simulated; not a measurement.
{"formula": "AgTi2Te4", "space_group": "P2/m", "property": "electric field gradients and quadrupole couplings", "method": {"name": "r²SCAN+rVV10", "program": "dft", "known_error": "In our tests on 74 crystals, none a known magnet or with a U, 83 quadrupole couplings lay typically 10% from the measured ones, but small ones can be far off, and in four salts with nearly degenerate d orbitals Fe's Mössbauer splittings were mostly 1.6 to 3 times too large."}, "notes": ["The gradients are for atoms at rest. Vzz is the tensor's principal value of largest size. A coupling is the size of eQVzz/h, for the isotope's tabulated quadrupole moment Q (Stone, IAEA, INDC(NDS)-0833, 2021). A site's number counts its element's sites in the structure's order.", "Spin–orbit coupling is left out, which can move the gradients at and beside Te. In our tests it moved some heavy elements' by next to nothing, and Bi's in Bi₂Se₃ by over half.", "The gradients are those of the magnetic state, whose order, uneven filling of the orbitals or slight distortion can give a site a gradient or an asymmetry that the structure's symmetry forbids. Where it makes a site's atoms differ, the largest is given. An NQR line leaves out the hyperfine field of that order, which would split it.", "The remaining notes are on the crystal's structure and ground state.", "r²SCAN+rVV10 can give a metal moments that are too large, or that the real one lacks, and can choose the wrong order."], "caution": "Some of these results are doubtful; see the notes after them.", "structure": {"cell": {"a": 6.74, "b": 3.917, "c": 6.954, "beta": 90.73}, "sites": [["Ag", "1a", 0, 0, 0], ["Ti", "1c", 0, 0, 0.5], ["Ti", "1h", 0.5, 0.5, 0.5], ["Te", "2m", 0.3382, 0, 0.2612], ["Te", "2n", 0.1752, 0.5, 0.7381]], "relaxed_in": "r²SCAN+rVV10", "starting_structure": "a calculated one from the Alexandria database"}, "values": {"sites": {"Ag": {"Vzz_1e21_V_per_m2": -1.69, "asymmetry": 0.95}, "Ti1": {"Vzz_1e21_V_per_m2": -1.56, "asymmetry": 0.56, "Vzz_axis": "at 50° to its shortest bond (to Te)", "isotope": "49Ti", "quadrupole_coupling_size_MHz": 9.31, "highest_NQR_line_MHz": 1.93}, "Ti2": {"Vzz_1e21_V_per_m2": -2.1, "asymmetry": 0.01, "Vzz_axis": "at 46° to its shortest bond (to Te)", "isotope": "49Ti", "quadrupole_coupling_size_MHz": 12.6, "highest_NQR_line_MHz": 2.69}, "Te1": {"Vzz_1e21_V_per_m2": 10.8, "asymmetry": 0.67}, "Te2": {"Vzz_1e21_V_per_m2": -9.89, "asymmetry": 0.36}}}, "ground_state": {"method": "r²SCAN+rVV10", "program": "dft", "energy_above_hull_meV_per_atom": 63, "magnetic_order": "antiferromagnetic", "kind_of_order_is_decided_in_this_method": false}, "notes_on_the_results": {"notes": ["At Ti1, a coarser mesh of k-points changes the gradient by 11%.", "At Ti2, a coarser mesh of k-points changes the gradient by 7%.", "At Ag, Te1 and Te2, a coarser mesh of k-points may change the gradient by up to a quarter, or by 0.04 × 10²¹ V/m² where it is small.", "Where the asymmetry is near 1, Vzz's sign and axis say little.", "The remaining notes are on the crystal's structure and ground state.", "The magnetic order is undecided, since the lowest states are too close to rank with confidence."]}, "run_times": {"this_property": ["r²SCAN+rVV10 single point with electric field gradients, 2 runs (14 atoms, spin-polarised): 1.8 min (252 k-points) and 2.7 min (504 k-points) on 16 vCPUs (Intel Xeon)."]}}